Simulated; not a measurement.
{"formula": "Pt12Zn3Ge", "space_group": "P4/mmm", "property": "Bader charges", "method": {"name": "r²SCAN, with Bader's analysis of the density", "program": "our DFT code", "known_error": "In our tests on over 100 crystals, our DFT code's and VASP's mean charges of an element differed by 0.01 e in the median, and by about 0.3 e at most, in perchlorates, where our DFT code's match a calculation with all the electrons."}, "notes": ["A Bader charge is not an oxidation state: in a salt it's usually smaller, and in an alloy it also counts how the atoms share the space.", "Our own script averages the atoms' charges, and gives any maximum of the density on a bond between two like atoms of a non-metal or metalloid to those atoms.", "Electrons between the atoms, as in an electride, count as an atom's unless the density has a maximum there.", "The values leave out spin–orbit coupling."], "values": {"mean_charges_e": {"Pt": -0.27, "Zn": 0.81, "Ge": 0.81}, "mean_basin_volumes_Å3": {"Pt": 16.4, "Zn": 9.7, "Ge": 11.8}}, "structure": {"cell": {"a": 3.895, "c": 15.684}, "sites": [["Pt", "1a", 0, 0, 0], ["Pt", "1b", 0, 0, 0.5], ["Pt", "2g", 0, 0, 0.2493], ["Pt", "4i", 0, 0.5, 0.1244], ["Pt", "4i", 0, 0.5, 0.3732], ["Zn", "1c", 0.5, 0.5, 0], ["Zn", "2h", 0.5, 0.5, 0.2475], ["Ge", "1d", 0.5, 0.5, 0.5]], "relaxed_in": "r²SCAN", "starting_structure": "a calculated one from the Alexandria database"}, "ground_state": {"method": "r²SCAN", "program": "our DFT code", "energy_above_hull_meV_per_atom": 21, "magnetic_order": "none"}, "run_times": {"this_property": ["Our DFT code, r²SCAN single point with Bader charges (16 atoms, 864 k-points): 18 s on 16 vCPUs (AMD EPYC)."]}}